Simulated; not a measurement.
{"formula": "TiTa2O6", "space_group": "C2/m", "property": "band gap", "method": {"name": "HSE06, without phonons or spin–orbit coupling, but for the values that name the coupling", "program": "dft", "known_error": "In our tests on seven magnetic oxides of Ti or V, HSE06's gap was 0.9 to 2.2 eV wider than the measured one."}, "notes": ["Those differ slightly, which adds to the error of any difference between the runs, and can by itself fail a check.", "HSE06's band edges were sought on its k-mesh, at points where the ground state's bands lie at or near their edges, and where its own levels pointed to a narrower gap. So a place that symmetry doesn't fix is usually taken from those bands, and is only rough.", "HSE06 can hold up moments and open a false gap in a compound that is really a metal, as many with one d electron or a mixed valence are.", "That is with the moments along c, and is only an estimate, since a magnet's band edges may be other states in the two methods.", "Coordinates of k are in the reciprocal axes of the conventional cell.", "The remaining notes are on the crystal's structure and ground state.", "r²SCAN+U can choose the wrong magnetic order, or give one to a crystal that really has none.", "A U can give moments to a compound with one d electron that really has none, as it does the metal SrVO₃, and VO₂, whose ions really pair."], "structure": {"cell": {"a": 9.036, "b": 6.807, "c": 7.383, "beta": 114.06}, "sites": [["Ti", "4i", 0.3387, 0, 0.3366], ["Ta", "2a", 0, 0, 0], ["Ta", "2c", 0, 0, 0.5], ["Ta", "4i", 0.323, 0, 0.8147], ["O", "4g", 0, 0.2999, 0], ["O", "4i", 0.0903, 0, 0.2946], ["O", "4i", 0.2253, 0, 0.0228], ["O", "4i", 0.4305, 0, 0.64], ["O", "8j", 0.1702, 0.2099, 0.6703]], "relaxed_in": "r²SCAN+U (U = 1.4 eV on Ti)", "starting_structure": "a calculated one from the Materials Project"}, "values": {"band_gap_eV": 0.71, "gap_type": "indirect", "valence_top_at": "near k = (0, 0.5, 0.5)", "conduction_bottom_at": "zone-boundary point k = (0.5, 0.5, 0)", "least_direct_gap_eV": 0.76, "least_direct_gap_at": "zone-boundary point k = (0.5, 0.5, 0)", "band_gap_with_spin_orbit_eV": 0.69, "sizes_of_the_largest_moments_within_atomic_spheres_μB": {"Ti": 0.66}}, "ground_state": {"method": "r²SCAN+U", "program": "dft", "energy_above_hull_meV_per_atom": 35, "band_gap_eV": 0.16, "band_gap_with_spin_orbit_eV": 0.14, "magnetic_order": "antiferromagnetic"}, "notes_on_the_results": {"notes": ["The gap with spin–orbit coupling is HSE06's, less the 0.02 eV that the coupling takes from the gap in r²SCAN+U on this structure.", "The coupling changes the ground state's gap, and its direct gaps on average, by so little that the bands are taken not to be inverted by it."]}, "run_times": {"this_property": ["HSE06 single point with band energies, 2 runs (18 atoms, 45 k-points, spin-polarised): 70 s (bands at 6 k-points) and 1.7 min (bands at 7 k-points) on 16 vCPUs (AMD EPYC).", "PBEsol+U single point, 2 runs (18 atoms, 16 k-points, spin-polarised): 10 to 13 s each on 4 vCPUs (AMD EPYC).", "PBEsol+U search for the lowest filling of the orbitals (18 atoms, 16 k-points, spin-polarised, light settings): 67 s on 4 vCPUs (AMD EPYC).", "HSE06 single point with band energies (18 atoms, 45 k-points, bands at 6 k-points, spin-polarised): 4.2 min on 16 vCPUs (AMD EPYC).", "Together these used 2.0 vCPU-hours."]}}